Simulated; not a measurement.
{"formula": "C12H22Se2Si2", "space_group": "P-1", "property": "band gap", "method": {"name": "HSE06, without phonons or spin–orbit coupling, but for the values that name the coupling", "program": "dft", "known_error": "In our tests on crystals of molecules or rare-gas atoms, HSE06's gap was 2 to 4.6 eV narrower than our G₀W₀'s and 3.8 narrower than one measured band gap, though 0.3 above one edge of absorption."}, "notes": ["HSE06's band edges were sought on its k-mesh, at points where the ground state's bands lie at or near their edges, and where its own levels pointed to a narrower gap. So a place that symmetry doesn't fix is usually taken from those bands, and is only rough.", "Coordinates of k are in the reciprocal axes of the conventional cell."], "structure": {"cell": {"a": 5.998, "b": 7.051, "c": 10.027, "alpha": 71.2, "beta": 89.48, "gamma": 87.28}, "sites": [["Si", "2i", 0.1323, 0.1717, 0.2158], ["C", "2i", 0.0965, 0.491, 0.3746], ["C", "2i", 0.1218, 0.4316, 0.6254], ["C", "2i", 0.1782, 0.8292, 0.7842], ["C", "2i", 0.2173, 0.4221, 0.5006], ["C", "2i", 0.2468, 0.125, 0.0554], ["C", "2i", 0.2521, -0.0077, 0.3821], ["H", "2i", 0.2312, 0.98, 0.7731], ["H", "2i", 0.1626, 0.2273, 0.9617], ["H", "2i", 0.2186, 0.3798, 0.7223], ["H", "2i", 0.2453, 0.7264, 0.8835], ["H", "2i", 0.2517, 0.7836, 0.6986], ["H", "2i", 0.2019, 0.0383, 0.4725], ["H", "2i", 0.1925, 0.8421, 0.3993], ["H", "2i", 0.2155, -0.0288, 0.0602], ["H", "2i", 0.3871, 0.3618, 0.5011], ["H", "2i", 0.4262, 0.1441, 0.0448], ["H", "2i", 0.4341, -0.0152, 0.3787], ["Se", "2i", 0.2368, 0.4901, 0.2009]], "relaxed_in": "r²SCAN+rVV10", "starting_structure": "a measured one from the Crystallography Open Database"}, "values": {"band_gap_eV": 4.51, "gap_type": "indirect", "valence_top_at": "Γ", "conduction_bottom_at": "near k = (0.45, 0.38, −0.29)", "least_direct_gap_eV": 4.62, "least_direct_gap_at": "zone-boundary point k = (0, 0.5, 0)", "band_gap_with_spin_orbit_eV": 4.51}, "ground_state": {"method": "r²SCAN+rVV10", "program": "dft", "energy_above_hull_meV_per_atom": 96, "band_gap_eV": 3.68, "magnetic_order": "none"}, "notes_on_the_results": {"notes": ["Spin–orbit coupling doesn't change the gap in r²SCAN on this structure, and so is taken not to change HSE06's.", "The remaining notes are on the crystal's structure and ground state.", "Its volume ends 6% smaller than in the measured structure from which it began. The calculation leaves out thermal and zero-point expansion."]}, "run_times": {"this_property": ["HSE06 single point with band energies (38 atoms, 18 k-points, bands at 7 k-points): 22 s on 16 vCPUs (AMD EPYC).", "r²SCAN single point, 2 runs (38 atoms): 6 s (24 k-points) and 15 s (120 k-points) on 16 vCPUs (AMD EPYC).", "r²SCAN single point with band energies, 3 runs (38 atoms, 24 k-points): from 8 s (bands at 15 k-points) to 12 s (bands at 105 k-points) on 16 vCPUs (AMD EPYC), summing to 31 s.", "r²SCAN+SOC single point with band energies (38 atoms, 24 k-points, with a search for the band edges over many further k-points): 22 s on 16 vCPUs (AMD EPYC).", "Together these used 26 vCPU-minutes.", "Of these, the runs added for a study of the band edges with spin–orbit coupling (methods run: r²SCAN, r²SCAN+SOC) used 20 vCPU-minutes.", "A calculation may also rest on runs that weren't added for it."]}}